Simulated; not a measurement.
{"formula": "K6Br5Cl", "space_group": "C2/m", "property": "Bader charges", "method": {"name": "r²SCAN+rVV10, with Bader's analysis of the density", "program": "our DFT code", "known_error": "In our tests on over 100 crystals, our DFT code's and VASP's mean charges of an element differed by 0.01 e in the median, and by about 0.3 e at most, in perchlorates, where our DFT code's match a calculation with all the electrons."}, "notes": ["A Bader charge is not an oxidation state: in a salt it's usually smaller, and in an alloy it also counts how the atoms share the space.", "Our own script averages the atoms' charges, and gives any maximum of the density on a bond between two like atoms of a non-metal or metalloid to those atoms.", "The remaining notes are on the crystal's structure and ground state.", "The gap of a halide in r²SCAN+rVV10 is typically 25 to 35% too narrow, by our tests."], "structure": {"cell": {"a": 7.95, "b": 13.768, "c": 7.948, "beta": 109.48}, "sites": [["K", "4i", 0.2567, 0, 0.7462], ["K", "8j", 0.2446, 0.3372, 0.7456], ["Br", "2a", 0, 0, 0], ["Br", "4g", 0, 0.3313, 0], ["Br", "4h", 0, 0.1664, 0.5], ["Cl", "2d", 0, 0.5, 0.5]], "relaxed_in": "r²SCAN+rVV10", "starting_structure": "a calculated one from the Alexandria database"}, "values": {"mean_charges_e": {"K": 0.84, "Br": -0.84, "Cl": -0.86}, "mean_basin_volumes_Å3": {"K": 21.8, "Br": 47.5, "Cl": 41.4}}, "ground_state": {"method": "r²SCAN+rVV10", "program": "our DFT code", "energy_above_hull_meV_per_atom": 2, "magnetic_order": "none"}, "run_times": {"this_property": ["Our DFT code, r²SCAN+rVV10 single point with Bader charges (12 atoms, 96 k-points): 12 s on 16 vCPUs (AMD EPYC)."]}}